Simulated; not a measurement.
{"material": "amorphous SiO₂/largely crystalline HfO₂ with an oxide layer of Sc", "family": "dipole layers between amorphous silica and largely crystalline hafnia", "design": {"dopant": "Sc", "codopant": null, "share": 50}, "added_cations_1e14_per_cm2": {"Sc": 7.26}, "method": "Learned potentials made this structure. NEP89 quenched the two films, and PET-MAD relaxed them, and then, with every mass set to 25 u, melted the middle of the stack at 5000 K, held it at 3200 K for 4.5 ps, cooled it to 1400 K in 9 ps and then to 100 K, and relaxed it. r²SCAN at 500 eV (PAW, Γ point, dipole correction) then relaxed it for up to 12 steps, towards 0.12 eV/Å. Atoms tagged 0 stayed where the potentials put them, and those tagged 2 moved as one body. The undoped stacks' and crystalline oxides' values were calculated beforehand in the DFT code, with the same PAW files. A threshold shift is the vacuum step of a blank, which is the same stack with a layer of HfO₂, less this stack's.", "check_against_measurements": "This method missed its check: for six elements, differences between mean shifts were 0.32 V off, where 0.25 was allowed and predicting no change gives 0.44. That supports a large change's direction, and not its size. The other quantities are unchecked. Measured with Sc alone, in other stacks: −0.05 V for a whole film of its oxide, with fixed charge taken out (Adachi et al., ECS Transactions 11(4), 157, 2007).", "limits": "There is no silicon channel, gate metal or fixed charge, and the layer was put at the interface by hand. The potentials have no explicit long-range electrostatics. PET-MAD's energies favour large dipoles more than r²SCAN's do, so it probably exaggerates differences between layers. The slab's free faces can set its gap. The melt's height is fixed by an assumed volume for each oxide, which the added thickness mostly repeats.", "note": "This is one small glass. Its step scatters from glass to glass by 0.6 to 1.2 V, depending on the layer, so only the mean of many is a prediction. A state's shares are as the DFT code divides it among the atoms, and another division would give other shares.", "zero_of_the_shifts": "The blank only adds HfO₂ to HfO₂, which should shift nothing, yet its vacuum step lies 0.26 ± 0.05 V from that of the stack with no layer, for an unknown cause. So the zero of these shifts is unsure by about that much, and those from the blank were mostly more negative than the measured ones. This layer's mean shift is negative from the blank and positive from the stack with no layer, so the calculation doesn't show which way it moves a threshold.", "threshold_shift_of_all_cells_V": {"mean": -0.062, "standard_error": 0.065, "cells": 127, "mean_from_the_stack_with_no_layer": 0.209}, "r2SCAN": {"vacuum_step_hafnia_less_silica_eV": -1.287, "slab_gap_eV": 3.976, "highest_filled_state_shares": {"O": 0.94, "Si": 0.0, "Hf": 0.03, "Sc": 0.02}, "lowest_empty_state_shares": {"O": 0.4, "Si": 0.0, "Hf": 0.57, "Sc": 0.04}, "threshold_shift_V": 0.403, "largest_force_left_eV_per_angstrom": 0.101, "dopants": {"Sc": {"effective_coordination_number": 4.74, "oxygen_bond_angstrom": 2.06, "share_of_its_oxygens_on_Si": 0.21, "share_of_its_oxygens_on_Hf": 0.75}}, "Si_O_Si_bridges": 44, "oxygens_on_one_Si": 7, "O_O_bonds": 0}, "structure_from_the_learned_potentials": {"cell_angstrom": [10.5, 10.5, 29.0], "elements": "O Si O O O O Si O O O Si O O Si O O Si Si Si O O Si O O O Si Si O Si O O O Si O O Si Si O O Si O Si O Si O O O O Si Si O O Si O O Si O O Si O O O O O O O Si O O O Si O O O Hf O O O O O Hf O O Hf O O Hf O O O Hf O O O Hf O O O Hf O Hf O O O O O O O O O O O Hf O O Hf Hf Hf O O Hf O O Hf Hf Hf Hf Hf Hf Hf O O O Hf Hf Hf O O O O O O Hf O O O Sc Sc O Sc O O Sc O Sc O Sc O O O Sc O Sc O", "tags": "01001000101100110111010010110011010010011000100000010010000101110110111111221222111211221221211221211122211212222211212222212122211111112111121211111111111111111111", "positions_angstrom": [[7.891, 5.193, 6.609], [9.34, 1.932, 10.735], [6.822, 0.282, 8.338], [1.609, 0.13, 8.289], [1.865, 1.638, 10.566], [0.536, 1.276, 6.168], [8.693, 3.921, 7.273], [8.406, 7.182, 8.31], [2.213, 7.904, 14.29], [0.491, 7.145, 8.202], [9.05, 4.714, 10.339], [7.842, 1.856, 10.125], [2.058, 3.404, 5.659], [9.74, 7.282, 9.249], [9.987, 5.992, 10.212], [6.977, 8.938, 10.353], [4.563, 2.6, 8.547], [2.597, 7.659, 12.708], [3.818, 4.978, 11.841], [7.585, 5.108, 10.852], [5.439, 8.671, 8.042], [10.387, 8.071, 12.029], [3.94, 5.146, 5.52], [1.858, 6.798, 5.929], [3.459, 5.257, 10.242], [4.308, 0.776, 6.219], [6.825, 5.468, 12.207], [1.337, 7.344, 11.766], [6.03, 9.64, 9.192], [7.02, 7.79, 6.136], [3.131, 9.12, 12.233], [3.83, 1.06, 12.188], [7.302, 1.797, 8.605], [9.847, 8.418, 10.453], [4.41, 7.724, 5.774], [0.564, 7.515, 6.606], [6.85, 8.673, 11.984], [9.622, 7.086, 5.978], [4.414, 2.258, 5.47], [3.177, 2.238, 11.289], [9.334, 3.944, 16.009], [1.221, 1.483, 9.091], [6.127, 2.892, 8.645], [3.434, 6.524, 6.256], [7.711, 4.882, 13.464], [3.928, 3.719, 7.593], [5.436, 10.142, 5.861], [4.317, 1.161, 7.81], [8.194, 6.815, 6.73], [3.628, 3.622, 6.004], [8.135, 2.38, 7.321], [3.457, 6.272, 12.746], [0.884, 2.815, 6.588], [3.536, 6.479, 7.866], [10.155, 1.416, 9.423], [1.424, 10.497, 6.667], [8.848, 4.271, 8.834], [2.868, 0.084, 5.931], [5.616, 8.594, 6.425], [9.717, 3.482, 11.126], [0.703, 9.109, 6.348], [6.666, 7.077, 12.313], [3.001, 3.602, 12.164], [4.81, 10.305, 10.114], [10.112, 3.799, 6.5], [4.1, 2.656, 10.056], [3.762, 6.593, 9.431], [1.507, 2.741, 8.104], [4.285, 7.754, 10.26], [9.485, 7.03, 12.873], [4.326, 10.071, 11.663], [9.492, 1.09, 12.041], [6.529, 6.092, 19.937], [6.609, 4.027, 16.607], [10.047, 0.61, 22.0], [8.3, 9.993, 21.714], [1.442, 8.794, 16.767], [6.548, 9.671, 23.525], [8.298, 7.27, 21.522], [8.295, 2.02, 21.514], [10.23, 2.156, 16.012], [4.781, 8.623, 17.691], [2.986, 5.476, 16.131], [4.797, 8.524, 23.103], [10.263, 8.714, 19.207], [0.257, 9.356, 13.033], [1.296, 8.526, 23.106], [1.296, 4.747, 21.716], [4.826, 0.704, 17.859], [4.796, 9.994, 21.711], [8.296, 3.271, 23.1], [1.504, 2.252, 15.178], [8.298, 4.745, 21.714], [3.86, 3.099, 17.393], [8.374, 7.634, 19.381], [3.048, 1.978, 23.47], [3.052, 7.23, 23.478], [8.224, 6.317, 17.901], [6.547, 5.859, 22.005], [2.899, 8.56, 19.298], [10.104, 9.933, 17.541], [3.191, 0.143, 15.764], [4.795, 4.746, 21.715], [6.544, 7.231, 23.473], [6.546, 1.979, 23.468], [3.038, 0.77, 19.752], [4.839, 3.468, 14.763], [4.793, 7.271, 21.518], [2.999, 3.345, 19.707], [4.795, 2.02, 21.514], [10.043, 1.977, 23.473], [1.296, 9.995, 21.713], [3.046, 0.61, 21.999], [1.294, 7.273, 21.524], [10.275, 10.456, 15.53], [8.269, 2.021, 19.38], [8.298, 8.523, 23.105], [5.037, 5.154, 15.808], [3.046, 9.672, 23.526], [1.293, 2.022, 21.516], [4.795, 3.271, 23.1], [10.048, 9.67, 23.529], [10.044, 7.228, 23.482], [2.792, 4.713, 18.137], [10.046, 5.861, 22.008], [1.38, 2.034, 19.385], [1.295, 3.273, 23.102], [6.549, 0.608, 21.998], [3.046, 5.861, 22.007], [3.158, 9.984, 17.776], [10.013, 6.219, 19.888], [8.715, 3.857, 18.752], [6.689, 0.728, 19.755], [6.902, 4.814, 18.421], [4.766, 7.334, 19.303], [4.628, 2.15, 19.266], [6.546, 4.419, 23.528], [6.348, 3.178, 19.418], [6.484, 8.49, 19.628], [9.063, 1.266, 17.586], [10.021, 6.52, 15.757], [10.046, 4.418, 23.53], [1.261, 7.385, 19.488], [3.045, 4.419, 23.53], [8.683, 1.844, 14.699], [4.895, 5.66, 17.968], [7.636, 3.498, 14.953], [1.621, 9.811, 14.826], [1.237, 6.165, 17.87], [9.906, 5.147, 17.598], [8.233, 9.137, 17.779], [5.388, 4.738, 12.094], [6.371, 9.843, 18.221], [3.017, 6.051, 19.808], [3.459, 2.233, 15.579], [1.281, 0.671, 17.868], [8.413, 6.69, 14.462], [5.588, 9.549, 12.5], [7.983, 9.164, 13.015], [0.958, 3.528, 18.01], [1.463, 6.872, 15.898], [10.061, 1.161, 19.933], [9.185, 0.083, 13.596], [6.409, 6.374, 15.166]]}, "structure_after_r2SCAN": {"cell_angstrom": [10.5, 10.5, 29.0], "elements": "O Si O O O O Si O O O Si O O Si O O Si Si Si O O Si O O O Si Si O Si O O O Si O O Si Si O O Si O Si O Si O O O O Si Si O O Si O O Si O O Si O O O O O O O Si O O O Si O O O Hf O O O O O Hf O O Hf O O Hf O O O Hf O O O Hf O O O Hf O Hf O O O O O O O O O O O Hf O O Hf Hf Hf O O Hf O O Hf Hf Hf Hf Hf Hf Hf O O O Hf Hf Hf O O O O O O Hf O O O Sc Sc O Sc O O Sc O Sc O Sc O O O Sc O Sc O", "tags": "01001000101100110111010010110011010010011000100000010010000101110110111111221222111211221221211221211122211212222211212222212122211111112111121211111111111111111111", "positions_angstrom": [[7.891, 5.193, 6.609], [9.325, 1.936, 10.711], [6.822, 0.282, 8.338], [1.609, 0.13, 8.289], [1.844, 1.588, 10.57], [0.536, 1.276, 6.168], [8.693, 3.921, 7.273], [8.406, 7.182, 8.31], [2.152, 7.958, 14.163], [0.491, 7.145, 8.202], [9.028, 4.728, 10.334], [7.818, 1.852, 10.131], [2.058, 3.404, 5.659], [9.74, 7.282, 9.249], [9.996, 5.982, 10.193], [6.972, 8.989, 10.382], [4.563, 2.6, 8.547], [2.548, 7.66, 12.614], [3.654, 4.97, 11.758], [7.536, 5.156, 10.724], [5.439, 8.671, 8.042], [10.298, 7.994, 11.953], [3.94, 5.146, 5.52], [1.858, 6.798, 5.929], [3.147, 5.285, 10.213], [4.308, 0.776, 6.219], [6.661, 5.467, 12.012], [1.272, 7.306, 11.712], [6.03, 9.64, 9.192], [7.02, 7.79, 6.136], [3.06, 9.101, 12.057], [3.798, 1.069, 12.178], [7.302, 1.797, 8.605], [9.815, 8.439, 10.399], [4.41, 7.724, 5.774], [0.564, 7.515, 6.606], [6.734, 8.651, 11.98], [9.622, 7.086, 5.978], [4.414, 2.258, 5.47], [3.136, 2.234, 11.269], [9.066, 3.979, 15.702], [1.221, 1.483, 9.091], [6.127, 2.892, 8.645], [3.434, 6.524, 6.256], [7.459, 4.919, 13.314], [3.928, 3.719, 7.593], [5.436, 10.142, 5.861], [4.317, 1.161, 7.81], [8.194, 6.815, 6.73], [3.628, 3.622, 6.004], [8.135, 2.38, 7.321], [3.391, 6.252, 12.721], [0.884, 2.815, 6.588], [3.536, 6.479, 7.866], [10.142, 1.483, 9.378], [1.424, 10.497, 6.667], [8.848, 4.271, 8.834], [2.868, 0.084, 5.931], [5.616, 8.594, 6.425], [9.638, 3.486, 11.158], [0.703, 9.109, 6.348], [6.49, 7.064, 12.178], [2.871, 3.588, 12.124], [4.773, 10.286, 10.079], [10.112, 3.799, 6.5], [4.064, 2.666, 10.047], [3.689, 6.561, 9.428], [1.507, 2.741, 8.104], [4.38, 7.622, 10.268], [9.336, 6.936, 12.67], [4.267, 10.087, 11.617], [9.535, 0.991, 11.938], [6.18, 6.119, 19.552], [6.299, 4.128, 16.237], [9.716, 0.622, 21.595], [7.968, 10.006, 21.308], [1.164, 8.819, 16.528], [6.216, 9.684, 23.12], [7.967, 7.282, 21.116], [7.964, 2.033, 21.109], [10.052, 2.242, 15.755], [4.442, 8.646, 17.31], [2.676, 5.462, 15.758], [4.465, 8.537, 22.697], [9.94, 8.741, 18.892], [0.081, 9.268, 12.971], [0.965, 8.538, 22.701], [0.964, 4.76, 21.311], [4.537, 0.719, 17.492], [4.465, 10.007, 21.306], [7.965, 3.284, 22.695], [1.258, 2.348, 14.817], [7.966, 4.758, 21.309], [3.556, 3.091, 17.026], [8.056, 7.67, 18.994], [2.717, 1.991, 23.064], [2.72, 7.242, 23.073], [7.883, 6.357, 17.531], [6.216, 5.871, 21.6], [2.606, 8.591, 18.977], [9.772, 10.049, 17.315], [2.918, 0.214, 15.452], [4.463, 4.759, 21.31], [6.212, 7.243, 23.068], [6.214, 1.992, 23.063], [2.702, 0.792, 19.348], [4.601, 3.56, 14.397], [4.462, 7.284, 21.113], [2.668, 3.37, 19.319], [4.463, 2.033, 21.109], [9.712, 1.99, 23.068], [0.965, 10.008, 21.308], [2.715, 0.622, 21.594], [0.962, 7.286, 21.118], [10.048, 10.523, 15.306], [7.918, 2.054, 18.996], [7.967, 8.536, 22.699], [4.753, 5.27, 15.416], [2.714, 9.684, 23.121], [0.962, 2.035, 21.111], [4.464, 3.284, 22.695], [9.717, 9.683, 23.124], [9.713, 7.241, 23.077], [2.51, 4.735, 17.748], [9.715, 5.874, 21.603], [1.056, 2.081, 18.996], [0.964, 3.286, 22.697], [6.217, 0.62, 21.593], [2.714, 5.874, 21.602], [2.857, 10.018, 17.446], [9.703, 6.234, 19.474], [8.385, 3.897, 18.422], [6.363, 0.741, 19.368], [6.586, 4.846, 18.06], [4.443, 7.363, 18.918], [4.312, 2.166, 18.869], [6.214, 4.432, 23.122], [6.019, 3.19, 19.018], [6.16, 8.516, 19.229], [8.691, 1.334, 17.227], [9.71, 6.609, 15.509], [9.715, 4.431, 23.125], [0.961, 7.425, 19.089], [2.713, 4.432, 23.124], [8.454, 1.838, 14.433], [4.558, 5.694, 17.584], [7.386, 3.47, 14.687], [1.373, 9.819, 14.615], [0.952, 6.156, 17.513], [9.587, 5.202, 17.27], [7.936, 9.174, 17.422], [5.243, 4.74, 11.779], [6.055, 9.856, 17.81], [2.701, 6.07, 19.424], [3.212, 2.292, 15.175], [0.976, 0.786, 17.454], [8.098, 6.837, 14.223], [5.512, 9.578, 12.486], [7.803, 8.988, 13.16], [0.606, 3.52, 17.582], [1.159, 6.88, 15.595], [9.737, 1.098, 19.496], [8.988, 0.065, 13.494], [6.096, 6.562, 14.9]]}, "run_times": ["melt and quench of 2 cells with the learned potential PET-MAD, 64 runs (164 atoms): 3,988 to 5,623 s each on 4 vCPUs (AMD EPYC).", "r²SCAN relaxation, 127 runs (164 atoms): 100 to 1,087 s each on 16 vCPUs (AMD EPYC, Intel Xeon).", "HSE06 single point, 4 runs (164 atoms): 388 to 533 s each on 16 vCPUs (AMD EPYC)."]}